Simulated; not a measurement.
{"formula": "KPb2Cl5", "space_group": "P2_1/c", "property": "the optical frequencies, with the atoms that move in each", "method": {"name": "lattice dynamics at Γ, starting from the crystal as relaxed in vdW-DF3-opt2", "program": "VASP 6.6.1", "run_in": "vdW-DF3-opt2", "as_run": ["VASP calculated the vibrations at Γ from displacements in vdW-DF3-opt2, for the relaxed crystal."], "in_general": "The harmonic frequencies at the zone centre of the primitive cell are calculated in the ground state's own method and magnetic order, for a metal or an insulator. They leave out the longitudinal shift, anharmonicity and the rest of the zone, so they can't show that a crystal is stable. Against 15 or more crystals' measurements, r²SCAN's and HSE06's highest frequency was typically 2 or 3% off, more if soft. Our DFT code gives the force constants, or VASP the forces on displaced atoms, from which our own scripts take them. The scripts impose the crystal's symmetry and the acoustic sum rule, and find the modes."}, "notes": ["VASP calculated the vibrations at Γ from displacements in vdW-DF3-opt2, for the relaxed crystal."], "structure": {"cell": {"a": 8.804, "b": 7.876, "c": 12.441, "beta": 90.03}, "sites": [["K", "4e", 0.0085, 0.0507, 0.3298], ["Pb", "4e", 0.245, 0.5688, 0.4932], ["Pb", "4e", 0.5054, 0.0157, 0.3244], ["Cl", "4e", 0.0422, 0.1793, 0.0857], ["Cl", "4e", 0.2632, 0.6893, 0.7217], ["Cl", "4e", 0.2708, 0.1581, 0.8114], ["Cl", "4e", 0.2739, 0.5387, 0.9986], ["Cl", "4e", 0.4576, 0.1674, 0.0982]], "relaxed_in": "vdW-DF3-opt2", "starting_structure": "a measured one from the Crystallography Open Database"}, "values": {"lowest_optical_vibration_at_Γ_in_cm⁻¹": 31, "highest_vibration_at_Γ_without_the_longitudinal_shift_in_cm⁻¹": 214}, "notes_on_the_results": {"notes": ["Optical vibrations at Γ in cm⁻¹, each with the element that has the largest share of its kinetic energy: 31 (94% Pb), 34 (83% Pb), 35 (85% Pb), 37 (91% Pb), 38 (95% Pb), 39 (85% Pb), 40 (59% Pb), 40 (88% Pb), 43 (84% Pb), 45 (79% Pb), 46 (49% Pb), 46 (81% Pb), 50 (68% Pb), 51 (84% Pb), 54 (42% Pb), 57 (65% Pb), 57 (73% Pb), 58 (75% Pb), 63 (74% Pb), 65 (47% Cl), 67 (56% Pb), 68 (77% Pb), 75 (60% Cl), 76 (34% Pb), 77 (39% K), 77 (72% Cl), 78 (45% Cl), 81 (67% Cl), 81 (43% K), 84 (83% Cl), 84 (64% Cl), 89 (53% Pb), 93 (63% Cl), 93 (83% Cl), 94 (55% K), 95 (61% K), 100 (49% Cl), 103 (74% Cl), 104 (68% Cl), 105 (58% Cl), 107 (72% Cl), 111 (47% K), 112 (50% Cl), 113 (50% K), 113 (76% Cl), 113 (61% Cl), 113 (86% Cl), 116 (75% Cl), 117 (70% Cl), 119 (75% Cl), 121 (62% K), 121 (85% Cl), 125 (82% Cl), 127 (47% K), 128 (94% Cl), 129 (85% Cl), 130 (84% Cl), 131 (69% Cl), 134 (92% Cl), 134 (93% Cl), 135 (74% Cl), 137 (94% Cl), 139 (96% Cl), 141 (92% Cl), 141 (96% Cl), 144 (91% Cl), 146 (94% Cl), 147 (96% Cl), 151 (96% Cl), 151 (92% Cl), 156 (97% Cl), 156 (94% Cl), 157 (96% Cl), 158 (86% Cl), 160 (96% Cl), 160 (95% Cl), 165 (95% Cl), 165 (97% Cl), 166 (96% Cl), 167 (95% Cl), 173 (95% Cl), 174 (93% Cl), 176 (95% Cl), 178 (94% Cl), 188 (94% Cl), 194 (95% Cl), 196 (98% Cl), 197 (94% Cl), 202 (96% Cl), 206 (97% Cl), 210 (93% Cl), 212 (97% Cl), 214 (99% Cl). In a polar crystal these are the transverse frequencies.", "Each element's frequency in cm⁻¹, if one of its atoms moved in every primitive cell, all in step, with the other atoms held, as a root mean square over sites and directions: K 103, Pb 69 and Cl 142. The root mean square of all the frequencies at Γ, with the three acoustic ones as zero, is 123 cm⁻¹."]}, "run_times": {"this_calculation": ["VASP, vdW-DF3-opt2 forces in one displaced cell for Γ phonons, 48 runs (32 atoms, 18 k-points): 6.3 to 20 min each on 16 vCPUs, summing to 9.1 h."]}}